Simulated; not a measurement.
{"property": "hyperfine couplings of a paramagnetic defect, as ESR and ENDOR would see them", "host": "Hf₀.₅Zr₀.₅O₂ in hafnia's polar orthorhombic form, with Hf and Zr in alternate (001) planes", "formula": "HfZrO4", "defect": "Au on a site of Hf", "symbol": "Au_Hf", "charge": -2, "spin_S": "1/2", "method": "Every coupling is calculated by DFT, and not measured, in the plane-wave PAW program VASP 6.6.1 (a patched build), with the tensors as in Szász, Hornos, Marsman and Gali (Phys. Rev. B 88, 075202). Each is under its method's name: the screened hybrid HSE06; DD-PBE0, an unscreened hybrid with a share of 1/ε∞ = 0.205 of exact exchange (with ε∞ from r²SCAN in our DFT code); the meta-GGA r²SCAN; or the GGA PBEsol. With less exact exchange a trapped carrier tends to spread further. The cell has 144 sites, on r²SCAN's lattice from our DFT code, with the Γ point alone, a cutoff of 400 eV and the PAW files Au, Hf_sv, O and Zr_sv_GW. The starting structure and the spin came from an earlier search over sites, shapes and spins, in r²SCAN and HSE06 in our DFT code. HSE06 relaxed it at that spin, aiming at forces under 0.05 eV/Å. Each method was then made self-consistent at that one structure and spin, from HSE06's orbitals. The contact term includes VASP's perturbative term for the core's polarisation at Au and O, which VASP finds with a GGA's potential in every method. It leaves out the frozen core's polarisation at Hf and Zr. No quadrupole coupling is given for Au and Hf, as the field gradient there depends too much on the PAW file or on spin–orbit coupling. The calculation is scalar-relativistic, with no spin–orbit coupling, and so has no g shift and no orbital term. It has no vibrations either. Nuclear spins, moments and abundances are from EasySpin's table, after Stone (IAEA INDC(NDS)-0658 and 0650).", "lab_check": "For transition-metal guests' own nuclei, the method missed its check against 28 measured couplings: HSE06's median error in a coupling's size was 39%, with 8 within 30%. DD-PBE0's was 39%, r²SCAN's 51% and PBEsol's 48%. Even the 16 d³ and d⁵ ions of V to Fe, which have little orbital moment, were all too small in size in HSE06, by 30 to 57%. The 5 d⁷ and d⁸ ions of Co, Ni and Cu, whose orbital term is left out, were all too large, by 15 to 216%. For nuclei other than transition-metal guests' own, the method passed its check against 73 measured couplings of 45 centres: HSE06's median error in a coupling's size was 7%, with 65 within 30%. DD-PBE0's was 7%, r²SCAN's 10% and PBEsol's 19%. HSE06's median error in 16 measured quadrupole couplings' sizes was 8%, and 58 of 71 centres had the point group of their source's model. Signs weren't checked, and many of the measured values were read from abstracts or from others' tables. Another 8 measured centres have no finished calculation.", "known_error": "In tests in HSE06 on a few centres, the largest coupling of the atom with the most spin changed by up to 7% in a cell twice as large (5 centres, in SiC, AlN, Si₃N₄ and HfO₂), by up to 3% with a higher cutoff and finer grids (9 centres), and by under 1% when relaxed further (10). In the first two of those tests, weaker couplings changed by up to 11% and 6%. All of those were at the Γ point. For five more centres in smaller cells of InGaZnO₄, In₂O₃ and ZnO, three of them at a mean-value point, the higher cutoff and finer grids changed none by over 4%. In narrower gaps the spin reaches further, and the errors are larger: for Se⁺ in Si, in PBEsol, 512 sites on a mesh changed the nearest Si's coupling by about 20%, and a weaker one by over a factor of two. Each PAW file was tested on a few small radicals or free ions, against all-electron X2C in PySCF in the same functional, with the coupling's operator by our own code. Each isotope below has VASP's error in a for the worst test with s-like spin, and for the worst with pure p or d spin, whose a comes from polarisation alone, where there was such a test. Those errors are percentages of the all-electron HSE06 value, and a positive one lies on the side away from zero. With p or d spin, much of r²SCAN's and PBEsol's difference from HSE06 in a is this error in the core's treatment, so b and the atoms' spins compare the functionals more fairly. The field gradients weren't tested in that way. Quadrupole couplings of B, Zn, Ga, Ge and In may be somewhat off. Searching 47 defects again, with three times the random moves, found a state that was over 0.1 eV lower at 5 of their 154 stable charges (3%), all in oxides.", "definitions": "Couplings are for H = S·A·I, with the state's whole spin S, and include the sign of the isotope's magnetic moment. The isotropic part a is the contact term. The axial part b is half of the dipolar principal value of largest size, so an axial tensor has a + 2b along its axis and a − b across it. At g = 2, 28.0 MHz splits a line by 1 mT. Vzz is the electric field gradient's principal value of largest size, and η is |Vxx − Vyy|/|Vzz|. In the methods other than HSE06, b and Vzz are from the principal values whose axes lie nearest to HSE06's. An atom's spin is the net spin, in electrons, of all the space that is nearer to it than to any other atom, so a vacancy's is shared among its neighbours. The parts by angular momentum are those within its PAW sphere, which misses much of a diffuse orbital and can take in some of a neighbour's. Places are in Å from the defect's middle. They and the axes are in the Cartesian frame of the primitive cell below. A small v is a vacancy.", "notes": ["Spin lies in the d shell of Au. Except in high-spin d⁵ and octahedral d³, the missing orbital term can change its couplings by up to a factor of three, or even their sign.", "A small a of Zr is rough, and wasn't used in finding the point group. The couplings were calculated with VASP's fine grid doubled. "], "structure_in_HSE06": {"in_words": "One Au lies on a 7-fold site of Hf, with 6 O at 2.09 to 2.66 Å. Of the host's other atoms, these have drawn together: O–Hf from 3.44 to 2.61 Å.", "atoms_as_element_x_y_z_spin": ["Au 0.00 0.00 0.00 0.56", "O -1.03 -1.56 -0.93 0.10", "O 1.72 -0.87 -0.98 0.11", "O -1.54 1.18 1.09 0.09", "O 1.19 1.53 1.12 0.09", "O 0.40 -0.70 2.43 -0.01", "O 1.21 1.78 -1.56 0.00", "O -1.82 1.37 -1.55 0.00"]}, "spin_on_all_atoms_by_element": {"HSE06": {"Au": 0.56, "Hf": 0.01, "O": 0.42, "Zr": 0.01}, "DD-PBE0": {"Au": 0.55, "Hf": 0.01, "O": 0.42, "Zr": 0.01}, "r²SCAN": {"Au": 0.53, "Hf": 0.01, "O": 0.44, "Zr": 0.01}, "PBEsol": {"Au": 0.49, "Hf": 0.02, "O": 0.47, "Zr": 0.02}}, "isotopes": {"¹⁹⁷Au": {"I": "3/2", "γ/2π_MHz/T": 0.741, "Q_barn": 0.547, "natural_abundance_percent": 100.0, "tests_on_radicals": {"with pure d spin": {"all_electron_a_in_HSE06_MHz": -179, "VASP's_error_percent": {"HSE06": -9, "PBEsol": 14}}, "with s-like spin": {"all_electron_a_in_HSE06_MHz": 2786, "VASP's_error_percent": {"HSE06": 5, "r²SCAN": 8, "PBEsol": 12}}, "VASP's_error_in_b_in_HSE06_percent": 25}}, "¹⁷O": {"I": "5/2", "γ/2π_MHz/T": -5.774, "Q_barn": -0.0256, "natural_abundance_percent": 0.038, "tests_on_radicals": {"with s-like spin": {"all_electron_a_in_HSE06_MHz": -275, "VASP's_error_percent": {"HSE06": 3, "r²SCAN": 15, "PBEsol": 6}}, "with pure p spin": {"all_electron_a_in_HSE06_MHz": -58.8, "VASP's_error_percent": {"HSE06": 5, "r²SCAN": 69, "PBEsol": 19}}, "VASP's_error_in_b_in_HSE06_percent": 2}}, "⁹¹Zr": {"I": "5/2", "γ/2π_MHz/T": -3.975, "Q_barn": -0.176, "natural_abundance_percent": 11.22, "tests_on_radicals": {"with pure d spin": {"all_electron_a_in_HSE06_MHz": 241, "VASP's_error_percent": {"HSE06": 16, "r²SCAN": 58}}, "with s-like spin": {"all_electron_a_in_HSE06_MHz": -255, "VASP's_error_percent": {"HSE06": -12, "r²SCAN": -9, "PBEsol": -10}}, "VASP's_error_in_b_in_HSE06_percent": 0}}, "¹⁷⁷Hf": {"I": "7/2", "γ/2π_MHz/T": 1.728, "Q_barn": 3.37, "natural_abundance_percent": 18.6, "tests_on_radicals": {"with pure d spin": "none", "with s-like spin": {"all_electron_a_in_HSE06_MHz": 511, "VASP's_error_percent": {"HSE06": 10, "r²SCAN": 10, "PBEsol": 12}}, "VASP's_error_in_b_in_HSE06_percent": -7}}}, "about_the_shells": "No symmetry was imposed on the runs. The approximate point group has those of the crystal's operations that keep the nearby atoms within 0.07 Å (0.2 Å in a flexible network, if its bonds match), and the main spins and their couplings within 15%, in HSE06 or on a mesh if one was run. Spins and tensors are averaged over it, since the supercell and its k-point often have less symmetry than the defect. Where they split like nuclei by more than that, the group found is too low. A shell is the nuclei of one element that lie about as far from the defect's middle and whose principal values match within about 5% of the largest, by symmetry or by chance. Its values are their mean, and its place, neighbours and axis are those of one of them. Only the defect's own atoms, those with the most spin and the most strongly coupled are given, and none that lies nearly as close to the defect's image in the next cell. The values are for one frozen structure, whose spin can be gathered on fewer atoms than ESR finds. A real centre that hops or tunnels between like distortions shows their average, and one on another of the host's sites may differ.", "approximate_point_group": "C1", "shells": [{"nucleus": "¹⁹⁷Au", "count": 1, "role": "the defect's own and the one with the most spin in HSE06", "place_Å": "0.00 0.00 0.00", "neighbours": "4 O at 2.09 to 2.24 Å", "spin_on_each_atom": {"HSE06": 0.563, "DD-PBE0": 0.554, "r²SCAN": 0.528, "PBEsol": 0.49}, "spin_in_its_sphere_in_HSE06": {"s": -0.015, "p": -0.005, "d": 0.583}, "isotropic_a_MHz": {"HSE06": -201, "DD-PBE0": -190, "r²SCAN": -191, "PBEsol": -122}, "core's_part_of_a_in_HSE06_MHz": -102, "axial_b_MHz": {"HSE06": -26.0, "DD-PBE0": -25.6, "r²SCAN": -24.1, "PBEsol": -22.8}, "principal_values_in_HSE06_MHz": [-253, -177, -173], "axis_of_b_in_HSE06": "0.13 -0.60 0.79"}, {"nucleus": "¹⁷O", "count": 1, "place_Å": "1.72 -0.87 -0.98", "from_the_nearest_atom_with_the_most_spin_Å": 2.16, "neighbours": "1 Hf at 2.01 Å, 1 Zr at 2.10 Å and 1 Au at 2.16 Å", "spin_on_each_atom": {"HSE06": 0.115, "DD-PBE0": 0.115, "r²SCAN": 0.119, "PBEsol": 0.119}, "spin_in_its_sphere_in_HSE06": {"s": 0.009, "p": 0.095}, "isotropic_a_MHz": {"HSE06": -71.2, "DD-PBE0": -69.4, "r²SCAN": -74.1, "PBEsol": -61.1}, "core's_part_of_a_in_HSE06_MHz": 15.1, "axial_b_MHz": {"HSE06": -18.7, "DD-PBE0": -18.7, "r²SCAN": -19.0, "PBEsol": -18.2}, "principal_values_in_HSE06_MHz": [-109, -52.8, -52.2], "axis_of_b_in_HSE06": "0.85 -0.33 -0.42", "quadrupole_coupling_eQVzz/h_MHz": {"HSE06": -4.12, "DD-PBE0": -4.13, "r²SCAN": -4.17, "PBEsol": -4.25}, "η_in_HSE06": 0.66}, {"nucleus": "¹⁷O", "count": 1, "place_Å": "-1.03 -1.56 -0.93", "from_the_nearest_atom_with_the_most_spin_Å": 2.09, "neighbours": "1 Zr at 2.07 Å, 1 Hf at 2.08 Å and 1 Au at 2.09 Å", "spin_on_each_atom": {"HSE06": 0.103, "DD-PBE0": 0.104, "r²SCAN": 0.107, "PBEsol": 0.107}, "spin_in_its_sphere_in_HSE06": {"s": 0.008, "p": 0.086}, "isotropic_a_MHz": {"HSE06": -66.0, "DD-PBE0": -64.1, "r²SCAN": -67.2, "PBEsol": -55.1}, "core's_part_of_a_in_HSE06_MHz": 13.7, "axial_b_MHz": {"HSE06": -17.1, "DD-PBE0": -17.1, "r²SCAN": -17.4, "PBEsol": -16.5}, "principal_values_in_HSE06_MHz": [-100, -49.1, -48.7], "axis_of_b_in_HSE06": "0.43 0.81 0.40", "quadrupole_coupling_eQVzz/h_MHz": {"HSE06": -4.43, "DD-PBE0": -4.44, "r²SCAN": -4.46, "PBEsol": -4.56}, "η_in_HSE06": 0.53}, {"nucleus": "¹⁷O", "count": 1, "place_Å": "-1.54 1.18 1.09", "from_the_nearest_atom_with_the_most_spin_Å": 2.22, "neighbours": "2 Zr at 2.13 to 2.19 Å, 1 Hf at 2.20 Å and 1 Au at 2.22 Å", "spin_on_each_atom": {"HSE06": 0.088, "DD-PBE0": 0.089, "r²SCAN": 0.094, "PBEsol": 0.096}, "spin_in_its_sphere_in_HSE06": {"s": 0.008, "p": 0.072}, "isotropic_a_MHz": {"HSE06": -62.3, "DD-PBE0": -61.2, "r²SCAN": -65.3, "PBEsol": -56.5}, "core's_part_of_a_in_HSE06_MHz": 11.5, "axial_b_MHz": {"HSE06": -14.4, "DD-PBE0": -14.5, "r²SCAN": -15.0, "PBEsol": -14.5}, "principal_values_in_HSE06_MHz": [-91.1, -47.9, -47.8], "axis_of_b_in_HSE06": "0.62 -0.60 -0.50", "quadrupole_coupling_eQVzz/h_MHz": {"HSE06": -2.04, "DD-PBE0": -2.08, "r²SCAN": -2.17, "PBEsol": -2.4}, "η_in_HSE06": 0.67}, {"nucleus": "¹⁷O", "count": 1, "place_Å": "1.19 1.53 1.12", "from_the_nearest_atom_with_the_most_spin_Å": 2.24, "neighbours": "1 Hf at 2.14 Å, 2 Zr at 2.15 to 2.23 Å and 1 Au at 2.24 Å", "spin_on_each_atom": {"HSE06": 0.089, "DD-PBE0": 0.09, "r²SCAN": 0.093, "PBEsol": 0.095}, "spin_in_its_sphere_in_HSE06": {"s": 0.007, "p": 0.074}, "isotropic_a_MHz": {"HSE06": -54.0, "DD-PBE0": -52.8, "r²SCAN": -56.4, "PBEsol": -47.7}, "core's_part_of_a_in_HSE06_MHz": 12.0, "axial_b_MHz": {"HSE06": -15.0, "DD-PBE0": -15.0, "r²SCAN": -15.2, "PBEsol": -14.8}, "principal_values_in_HSE06_MHz": [-83.9, -39.1, -39.0], "axis_of_b_in_HSE06": "0.54 0.65 0.53", "quadrupole_coupling_eQVzz/h_MHz": {"HSE06": -1.88, "DD-PBE0": -1.93, "r²SCAN": -2.02, "PBEsol": -2.22}, "η_in_HSE06": 0.31}, {"nucleus": "¹⁷O", "count": 1, "place_Å": "-1.67 -3.89 -1.42", "from_the_nearest_atom_with_the_most_spin_Å": 4.46, "neighbours": "2 Zr at 2.10 to 2.30 Å and 2 Hf at 2.15 to 2.23 Å", "spin_on_each_atom": {"HSE06": 0.008, "DD-PBE0": 0.009, "r²SCAN": 0.01, "PBEsol": 0.012}, "spin_in_its_sphere_in_HSE06": {"p": 0.006}, "isotropic_a_MHz": {"HSE06": -3.71, "DD-PBE0": -3.71, "r²SCAN": -4.59, "PBEsol": -3.82}, "core's_part_of_a_in_HSE06_MHz": 1.04, "axial_b_MHz": {"HSE06": -1.42, "DD-PBE0": -1.46, "r²SCAN": -1.69, "PBEsol": -1.84}, "principal_values_in_HSE06_MHz": [-6.54, -2.31, -2.28], "axis_of_b_in_HSE06": "0.23 0.97 0.03", "quadrupole_coupling_eQVzz/h_MHz": {"HSE06": -1.43, "DD-PBE0": -1.43, "r²SCAN": -1.46, "PBEsol": -1.36}, "η_in_HSE06": 0.14}, {"nucleus": "⁹¹Zr", "count": 1, "place_Å": "-0.41 2.50 2.33", "from_the_nearest_atom_with_the_most_spin_Å": 3.44, "neighbours": "7 O at 2.05 to 2.23 Å", "spin_on_each_atom": {"HSE06": -0.001, "DD-PBE0": 0.0, "r²SCAN": 0.0, "PBEsol": 0.001}, "isotropic_a_MHz": {"HSE06": 2.81, "DD-PBE0": 2.75, "r²SCAN": 2.95, "PBEsol": 2.98}, "axial_b_MHz": {"HSE06": -0.26, "DD-PBE0": -0.26, "r²SCAN": -0.28, "PBEsol": -0.27}, "principal_values_in_HSE06_MHz": [3.3, 2.84, 2.29], "quadrupole_coupling_eQVzz/h_MHz": {"HSE06": -21.3, "DD-PBE0": -21.2, "r²SCAN": -20.7, "PBEsol": -20.7}, "η_in_HSE06": 0.48}, {"nucleus": "¹⁷⁷Hf", "count": 1, "place_Å": "-2.70 -2.50 -0.14", "from_the_nearest_atom_with_the_most_spin_Å": 3.68, "neighbours": "7 O at 2.05 to 2.26 Å", "spin_on_each_atom": {"HSE06": 0.003, "DD-PBE0": 0.003, "r²SCAN": 0.003, "PBEsol": 0.004}, "spin_in_its_sphere_in_HSE06": {"d": 0.002}, "isotropic_a_MHz": {"HSE06": 1.64, "DD-PBE0": 1.88, "r²SCAN": 1.48, "PBEsol": 2.64}, "axial_b_MHz": {"HSE06": 0.53, "DD-PBE0": 0.55, "r²SCAN": 0.56, "PBEsol": 0.64}, "principal_values_in_HSE06_MHz": [2.69, 1.3, 0.92], "axis_of_b_in_HSE06": "-0.58 -0.44 0.69"}], "agreement_between_methods": {"about": "Each is against HSE06. The overlap is 1 − Σ|s − s′|/Σ(|s| + |s′|) over all atoms, and is 1 where their spins are the same. The counts and the mean are over the shells above that have a principal value of 5 MHz or more in HSE06, and the mean is of the changes' sizes, in the principal value whose axis lies nearest to that of HSE06's largest. DD-PBE0 has nearly HSE06's share of exact exchange in this host, so their agreement is little test.", "DD-PBE0": {"overlap_of_the_atoms'_spins": 0.99, "shells_with_the_same_sign_of_a": "6 of 6", "same_strongest_shell": true, "mean_change_in_the_largest_principal_value_percent": 2}, "r²SCAN": {"overlap_of_the_atoms'_spins": 0.97, "shells_with_the_same_sign_of_a": "6 of 6", "same_strongest_shell": true, "mean_change_in_the_largest_principal_value_percent": 7}, "PBEsol": {"overlap_of_the_atoms'_spins": 0.93, "shells_with_the_same_sign_of_a": "6 of 6", "same_strongest_shell": true, "mean_change_in_the_largest_principal_value_percent": 14}}, "host_crystal": {"space_group": "Pc", "primitive_cell_Å": ["0.0000 5.0511 0.0000", "-0.0077 0.0000 5.0781", "5.2654 0.0000 -0.0080"], "supercell_matrix": [[-2, 1, -1], [1, -2, -1], [-1, -2, 1]], "nearest_image_Å": 12.5}, "run_times": ["a rough start in PBEsol or PBEsol+U, an HSE06 relaxation, and the couplings in HSE06 and then in the three other methods, in VASP (144 atoms): 16,529 s on 16 vCPUs (AMD EPYC)."]}